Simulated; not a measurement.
{"formula": "Rb3Re2OBr10", "space_group": "I4/mmm", "property": "band gap", "method": {"name": "HSE06, without phonons or spin–orbit coupling", "program": "dft", "known_error": "In our one test on a magnet of a 4d or 5d metal HSE06's gap was about 2 eV wider than the measured one, and in 44 magnetic insulators of 3d metals it missed by 0.7 eV on average."}, "notes": ["Whether the gap is direct is judged in the zone of the magnetic cell, which is twice as large as the crystal's primitive cell and folds its bands.", "Spin–orbit coupling, which is left out, may change this gap.", "The remaining notes are on the crystal's structure and ground state.", "The magnetic orders were compared without spin–orbit coupling, which is strong on Re, and can change which is lowest.", "r²SCAN+rVV10 can choose the wrong magnetic order, or give one to a crystal that really has none."], "caution": "The crystal's structure or ground state is in some doubt; see the notes after the results.", "structure": {"cell": {"a": 7.527, "c": 17.699}, "sites": [["Rb", "2a", 0, 0, 0], ["Rb", "4d", 0, 0.5, 0.25], ["Re", "4e", 0, 0, 0.3959], ["O", "2b", 0, 0, 0.5], ["Br", "4e", 0, 0, 0.2519], ["Br", "16m", 0.2355, 0.2355, 0.3893]], "relaxed_in": "r²SCAN+rVV10", "starting_structure": "a calculated one, made by putting other elements into a structure from the Materials Project or the Crystallography Open Database and relaxing it with the learned potential PET-OMat"}, "values": {"band_gap_eV": 1.07, "gap_type": "indirect", "least_direct_gap_eV": 1.13, "band_gap_with_spin_orbit_eV": null}, "ground_state": {"method": "r²SCAN+rVV10", "program": "dft", "energy_above_hull_meV_per_atom": 58, "band_gap_eV": 0.23, "band_gap_with_spin_orbit_eV": 0.17, "magnetic_order": "antiferromagnetic", "kind_of_order_is_decided_in_this_method": false}, "notes_on_the_results": {"notes": ["HSE06 with spin–orbit coupling isn't set up here for magnets. The change that the coupling makes in r²SCAN+rVV10 would leave a gap of 1.01 eV, but what it does to this partly filled shell there needn't hold in HSE06.", "The remaining notes are on the crystal's structure and ground state.", "The magnetic order is undecided, since the lowest states are too close to rank with confidence.", "A distortion to a lower symmetry shifts atoms by up to 0.03 Å, which is averaged out in the structure that is given.", "The ground state's band edges weren't searched for again with spin–orbit coupling, so its gap with that may be too wide."]}, "run_times": {"this_property": ["HSE06 single point with band energies (32 atoms, 9 k-points, bands at 8 k-points, spin-polarised): 3.7 min on 32 vCPUs (Intel Xeon)."]}}